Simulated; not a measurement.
{"material": "amorphous SiO₂/largely crystalline HfO₂ with an oxide layer of 50% Ba and 50% Yb", "family": "dipole layers between amorphous silica and largely crystalline hafnia", "design": {"dopant": "Ba", "codopant": "Yb", "share": 50}, "added_cations_1e14_per_cm2": {"Ba": 3.63, "Yb": 3.63}, "method": "Learned potentials made this structure. NEP89 quenched the two films, and PET-MAD relaxed them, and then, with every mass set to 25 u, melted the middle of the stack at 5000 K, held it at 3200 K for 4.5 ps, cooled it to 1400 K in 9 ps and then to 100 K, and relaxed it. r²SCAN in VASP at 420 eV (PAW, Γ point, dipole correction) then relaxed it for up to 12 steps, towards 0.12 eV/Å. Atoms tagged 0 stayed where the potentials put them, and those tagged 2 moved as one body. A threshold shift is the vacuum step of a blank, which is the same stack with a layer of HfO₂, less this stack's. The learned potential is poor for open 4f shells, so it melted Lu in place of Yb, and only the DFT relaxation tells the two apart. There Yb is trivalent, with its 4f electrons held in the core, so their levels are left out of the gap. Our DFT code has no PAW file of Eu, Gd or Yb with 4f in the core, so VASP calculated these cells. The undoped ones are our DFT code's.", "check_against_measurements": "This method missed its check: for six elements, differences between mean shifts were 0.32 V off, where 0.25 was allowed and predicting no change gives 0.44. That supports a large change's direction, and not its size. The other quantities are unchecked. No measured shift was compared for Ba. No measured shift was compared for Yb.", "limits": "There is no silicon channel, gate metal or fixed charge, and the layer was put at the interface by hand. The potentials have no explicit long-range electrostatics. PET-MAD's energies favour large dipoles more than r²SCAN's do, so it probably exaggerates differences between layers. The slab's free faces can set its gap. The melt's height is fixed by an assumed volume for each oxide, which the added thickness mostly repeats.", "note": "This is one small glass. Its step scatters from glass to glass by 0.6 to 1.2 V, depending on the layer, so only the mean of many is a prediction. A state's shares are of its weight inside VASP's PAW spheres, and another division would give other shares.", "zero_of_the_shifts": "The blank only adds HfO₂ to HfO₂, which should shift nothing, yet its vacuum step lies 0.26 ± 0.05 V from that of the stack with no layer, for an unknown cause. So the zero of these shifts is unsure by about that much, and those from the blank were mostly more negative than the measured ones.", "threshold_shift_of_all_cells_V": {"mean": -0.922, "standard_error": 0.08, "cells": 127, "mean_from_the_stack_with_no_layer": -0.654}, "r2SCAN": {"vacuum_step_hafnia_less_silica_eV": 0.041, "slab_gap_eV": 3.888, "highest_filled_state_shares": {"O": 0.84, "Si": 0.0, "Hf": 0.08, "Yb": 0.07, "Ba": 0.01}, "lowest_empty_state_shares": {"O": 0.51, "Si": 0.35, "Hf": 0.0, "Yb": 0.13, "Ba": 0.01}, "threshold_shift_V": -1.896, "largest_force_left_eV_per_angstrom": 0.099, "dopants": {"Ba": {"effective_coordination_number": 6.26, "oxygen_bond_angstrom": 2.715, "share_of_its_oxygens_on_Si": 0.68, "share_of_its_oxygens_on_Hf": 0.5}, "Yb": {"effective_coordination_number": 4.9, "oxygen_bond_angstrom": 2.182, "share_of_its_oxygens_on_Si": 0.6, "share_of_its_oxygens_on_Hf": 0.45}}, "Si_O_Si_bridges": 39, "oxygens_on_one_Si": 18, "O_O_bonds": 0}, "structure_from_the_learned_potentials": {"cell_angstrom": [10.5, 10.5, 29.0], "elements": "O O O O O O O O O O Si O O Si O Si O Si Si Si O O Si O Si Si O O O O O O O O O Si Si Si Si O O O O Si Si Si Si O O O O O O Si O Si Si Si O Si Si O O O Si O O O O O O O Hf O O Hf O O O Hf Hf O Hf O Hf Hf Hf Hf O Hf O O Hf O O O Hf Hf Hf O O O O O O O O O O O O Hf Hf O Hf Hf O O O Hf O O Hf O O O O O Hf O O O O O O Hf O O Hf O O O O Hf Yb Yb O Ba O Ba O Ba O Yb O O Ba O Yb O O O", "tags": "000000101001100110010111001110000001011111110011010100101011101010111111111211222211112211212122112222211112221211221211111121212122122122112222111111111111111111", "positions_angstrom": [[5.554, 1.892, 6.033], [6.562, 4.452, 5.524], [10.26, 9.547, 7.47], [0.335, 1.472, 8.589], [4.855, 10.169, 7.397], [3.696, 0.195, 5.056], [6.259, 2.442, 14.94], [0.95, 10.071, 5.143], [7.697, 9.842, 11.503], [6.982, 8.707, 7.498], [5.445, 3.518, 6.327], [2.062, 6.575, 13.974], [3.692, 2.076, 15.376], [2.313, 3.588, 5.96], [0.058, 5.784, 7.736], [3.577, 7.181, 9.418], [4.157, 6.768, 10.886], [0.138, 5.9, 6.121], [1.889, 1.726, 8.192], [4.858, 9.102, 14.099], [4.656, 7.613, 8.302], [2.593, 6.061, 8.742], [1.836, 8.123, 13.739], [8.03, 4.07, 9.702], [2.177, 0.62, 5.517], [10.296, 10.442, 8.799], [6.691, 7.35, 11.415], [9.309, 4.177, 13.228], [6.662, 1.583, 10.484], [8.821, 9.131, 5.44], [3.919, 3.954, 5.869], [5.776, 3.847, 7.917], [0.394, 7.495, 5.771], [2.238, 0.575, 7.125], [6.264, 9.827, 5.257], [4.96, 1.662, 14.421], [7.304, 8.705, 5.885], [5.644, 6.136, 11.171], [1.021, 5.786, 9.046], [1.394, 8.521, 12.165], [8.743, 0.219, 9.251], [5.898, 5.446, 9.738], [5.231, 0.081, 14.704], [2.079, 3.239, 10.502], [7.601, 5.665, 5.967], [6.919, 4.729, 8.721], [8.006, 0.725, 10.638], [5.632, 8.021, 15.007], [7.612, 5.646, 7.589], [3.447, 3.931, 10.898], [9.173, 5.46, 5.52], [9.11, 1.583, 11.48], [2.057, 3.175, 7.508], [10.387, 9.056, 5.927], [0.47, 9.699, 10.07], [5.102, 0.3, 5.913], [6.358, 8.953, 11.328], [5.566, 8.991, 8.263], [0.928, 4.32, 9.809], [9.838, 3.607, 14.621], [3.61, 3.035, 16.705], [7.103, 7.134, 5.43], [5.301, 9.199, 12.517], [1.957, 2.213, 5.094], [1.246, 8.369, 10.569], [1.336, 4.87, 5.61], [4.582, 2.109, 12.913], [5.765, 9.323, 9.839], [1.133, 2.813, 11.724], [2.644, 8.461, 9.766], [2.599, 1.925, 9.623], [0.536, 6.951, 10.11], [6.815, 10.328, 19.828], [10.146, 3.062, 18.661], [8.711, 9.876, 19.954], [1.36, 7.309, 22.411], [7.36, 3.456, 17.303], [8.197, 1.969, 20.293], [8.359, 5.944, 23.887], [10.11, 4.644, 23.516], [4.862, 2.06, 22.414], [4.862, 5.941, 23.883], [10.309, 4.565, 19.952], [8.317, 9.885, 15.775], [10.29, 9.575, 16.343], [8.454, 5.177, 17.443], [6.608, 9.893, 23.513], [6.612, 4.648, 23.514], [9.897, 4.352, 16.12], [2.404, 8.7, 18.995], [6.608, 8.421, 22.121], [1.38, 1.845, 20.278], [1.359, 2.059, 22.415], [1.758, 4.566, 19.812], [1.358, 8.749, 23.936], [8.358, 0.691, 23.89], [6.549, 6.502, 19.717], [10.032, 1.023, 19.696], [10.108, 9.895, 23.514], [3.111, 3.17, 22.13], [10.11, 3.171, 22.128], [8.357, 8.75, 23.933], [4.863, 3.501, 23.94], [4.751, 7.208, 20.381], [1.346, 8.615, 17.373], [6.703, 6.249, 17.778], [5.207, 4.718, 19.617], [4.856, 0.691, 23.886], [10.11, 8.42, 22.124], [3.11, 8.422, 22.124], [0.592, 8.707, 14.623], [8.359, 7.309, 22.409], [3.433, 5.662, 19.847], [0.904, 0.644, 15.766], [4.859, 7.309, 22.409], [3.111, 4.644, 23.516], [1.318, 7.41, 20.267], [1.36, 5.94, 23.884], [9.238, 8.322, 17.664], [6.554, 3.085, 19.164], [0.909, 3.135, 14.679], [3.152, 6.893, 18.356], [3.252, 1.694, 19.38], [7.92, 4.672, 19.566], [8.36, 3.502, 23.94], [8.35, 7.234, 20.363], [10.107, 5.892, 21.928], [5.031, 1.939, 20.309], [8.36, 2.058, 22.416], [0.698, 9.803, 19.584], [1.359, 3.498, 23.944], [3.102, 0.643, 21.929], [2.22, 2.568, 17.521], [3.11, 5.894, 21.93], [10.105, 0.642, 21.931], [9.912, 8.165, 19.497], [4.859, 8.749, 23.937], [6.607, 0.643, 21.93], [0.341, 2.278, 16.714], [8.193, 6.379, 15.862], [1.357, 0.69, 23.888], [6.611, 5.893, 21.926], [6.612, 3.171, 22.127], [3.108, 9.896, 23.514], [5.368, 3.026, 11.224], [7.235, 8.161, 16.669], [6.756, 1.043, 18.308], [1.5, 6.154, 16.52], [9.167, 2.2, 15.16], [6.1, 5.241, 14.961], [9.757, 0.786, 17.653], [0.474, 0.691, 13.196], [3.518, 10.364, 18.925], [7.533, 1.372, 16.287], [3.216, 8.969, 14.04], [10.055, 5.964, 18.592], [2.82, 4.265, 13.479], [5.696, 4.966, 12.28], [9.54, 3.577, 11.178], [4.594, 2.664, 17.951], [6.472, 8.641, 18.882], [3.646, 4.534, 16.153]]}, "structure_after_r2SCAN": {"cell_angstrom": [10.5, 10.5, 29.0], "elements": "O O O O O O O O O O Si O O Si O Si O Si Si Si O O Si O Si Si O O O O O O O O O Si Si Si Si O O O O Si Si Si Si O O O O O O Si O Si Si Si O Si Si O O O Si O O O O O O O Hf O O Hf O O O Hf Hf O Hf O Hf Hf Hf Hf O Hf O O Hf O O O Hf Hf Hf O O O O O O O O O O O O Hf Hf O Hf Hf O O O Hf O O Hf O O O O O Hf O O O O O O Hf O O Hf O O O O Hf Yb Yb O Ba O Ba O Ba O Yb O O Ba O Yb O O O", "tags": "000000101001100110010111001110000001011111110011010100101011101010111111111211222211112211212122112222211112221211221211111121212122122122112222111111111111111111", "positions_angstrom": [[5.554, 1.892, 6.033], [6.562, 4.452, 5.524], [10.26, 9.547, 7.47], [0.335, 1.472, 8.589], [4.855, 10.169, 7.397], [3.696, 0.195, 5.056], [6.262, 2.563, 14.789], [0.95, 10.071, 5.143], [7.676, 9.899, 11.503], [6.982, 8.707, 7.498], [5.445, 3.518, 6.327], [1.931, 6.696, 13.96], [3.687, 2.339, 15.254], [2.313, 3.588, 5.96], [0.058, 5.784, 7.736], [3.567, 7.192, 9.402], [4.144, 6.778, 10.867], [0.138, 5.9, 6.121], [1.889, 1.726, 8.192], [4.76, 9.243, 14.031], [4.656, 7.613, 8.302], [2.6, 6.077, 8.697], [1.739, 8.245, 13.708], [8.013, 4.037, 9.679], [2.177, 0.62, 5.517], [10.296, 10.442, 8.799], [6.658, 7.422, 11.436], [9.366, 4.394, 13.056], [6.639, 1.585, 10.409], [8.821, 9.131, 5.44], [3.919, 3.954, 5.869], [5.776, 3.847, 7.917], [0.394, 7.495, 5.771], [2.238, 0.575, 7.125], [6.264, 9.827, 5.257], [4.931, 1.802, 14.327], [7.304, 8.705, 5.885], [5.645, 6.188, 11.166], [1.039, 5.796, 9.026], [1.343, 8.568, 12.125], [8.743, 0.22, 9.246], [5.948, 5.507, 9.734], [5.083, 0.219, 14.648], [2.12, 3.261, 10.467], [7.601, 5.665, 5.967], [6.919, 4.729, 8.721], [7.998, 0.762, 10.614], [5.561, 8.171, 14.918], [7.612, 5.646, 7.589], [3.488, 3.982, 10.788], [9.173, 5.46, 5.52], [9.084, 1.655, 11.442], [2.057, 3.175, 7.508], [10.387, 9.056, 5.927], [0.473, 9.707, 10.049], [5.102, 0.3, 5.913], [6.329, 9.027, 11.328], [5.566, 8.991, 8.263], [0.956, 4.323, 9.755], [9.864, 3.88, 14.483], [3.583, 3.29, 16.584], [7.103, 7.134, 5.43], [5.224, 9.32, 12.455], [1.957, 2.213, 5.094], [1.241, 8.384, 10.546], [1.336, 4.87, 5.61], [4.556, 2.18, 12.8], [5.762, 9.347, 9.822], [1.168, 2.878, 11.693], [2.637, 8.474, 9.739], [2.61, 1.917, 9.615], [0.554, 6.951, 10.091], [6.788, 10.65, 19.676], [10.15, 3.423, 18.467], [8.684, 10.245, 19.803], [1.346, 7.715, 22.209], [7.321, 3.792, 17.13], [8.205, 2.369, 20.111], [8.346, 6.349, 23.685], [10.097, 5.05, 23.314], [4.849, 2.466, 22.212], [4.849, 6.346, 23.681], [10.302, 4.897, 19.783], [8.286, 10.173, 15.605], [10.222, 9.851, 16.231], [8.446, 5.499, 17.29], [6.595, 10.298, 23.311], [6.599, 5.053, 23.312], [9.844, 4.649, 15.958], [2.368, 9.034, 18.796], [6.595, 8.826, 21.919], [1.342, 2.237, 20.104], [1.346, 2.464, 22.213], [1.742, 4.978, 19.608], [1.345, 9.155, 23.734], [8.344, 1.096, 23.689], [6.547, 6.854, 19.543], [10.0, 1.376, 19.527], [10.094, 10.3, 23.312], [3.097, 3.575, 21.928], [10.097, 3.576, 21.926], [8.343, 9.155, 23.731], [4.85, 3.906, 23.738], [4.752, 7.569, 20.196], [1.238, 8.845, 17.246], [6.685, 6.567, 17.615], [5.198, 5.07, 19.437], [4.843, 1.096, 23.684], [10.097, 8.825, 21.922], [3.096, 8.827, 21.922], [0.513, 8.921, 14.543], [8.346, 7.714, 22.207], [3.451, 6.023, 19.678], [0.88, 0.894, 15.678], [4.846, 7.714, 22.207], [3.098, 5.05, 23.314], [1.303, 7.816, 20.087], [1.347, 6.345, 23.682], [9.14, 8.671, 17.54], [6.531, 3.43, 19.002], [0.934, 3.418, 14.604], [3.168, 7.256, 18.194], [3.225, 2.016, 19.259], [7.893, 5.017, 19.382], [8.347, 3.907, 23.739], [8.329, 7.609, 20.18], [10.094, 6.297, 21.726], [5.01, 2.315, 20.146], [8.347, 2.463, 22.214], [0.662, 10.189, 19.344], [1.346, 3.904, 23.742], [3.089, 1.048, 21.728], [2.194, 2.833, 17.386], [3.096, 6.299, 21.728], [10.092, 1.048, 21.729], [9.889, 8.534, 19.329], [4.846, 9.154, 23.735], [6.594, 1.048, 21.728], [0.322, 2.563, 16.573], [8.17, 6.691, 15.715], [1.343, 1.095, 23.686], [6.598, 6.298, 21.724], [6.599, 3.577, 21.925], [3.095, 10.301, 23.312], [5.414, 3.088, 11.169], [7.185, 8.449, 16.51], [6.73, 1.38, 18.182], [1.478, 6.351, 16.488], [9.185, 2.476, 15.007], [6.066, 5.449, 14.948], [9.659, 1.132, 17.48], [0.483, 0.818, 13.15], [3.477, 10.699, 18.786], [7.585, 1.659, 16.198], [3.129, 9.078, 13.974], [10.018, 6.302, 18.437], [2.86, 4.458, 13.386], [5.682, 5.021, 12.269], [9.581, 3.629, 11.099], [4.574, 2.96, 17.821], [6.463, 8.983, 18.706], [3.614, 4.79, 16.029]]}, "run_times": ["melt and quench of 2 cells with the learned potential PET-MAD, 64 runs (162 atoms): 2,030 to 5,521 s each on 4 vCPUs (AMD EPYC, Intel Xeon).", "r²SCAN relaxation in VASP, 128 runs (162 atoms): 865 to 6,816 s each on 16 vCPUs (AMD EPYC, Intel Xeon).", "HSE06 single point in VASP, 4 runs (162 atoms): 1,138 to 2,024 s each on 16 vCPUs (AMD EPYC, Intel Xeon)."]}